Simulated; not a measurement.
{"material": "amorphous Ge₃₁Sb₇Se₆₂", "nominal_atomic_percent": {"Ge": 31.0, "Sb": 7.0, "Se": 62.0}, "how_its_cells_were_made": "A learned potential (a NEP) cooled 6 melts of about 100 atoms (starting temperature 1200 K) at 0.7 K/ps, under 0.3 GPa, and another, PET-MAD, annealed them. VASP, in r²SCAN+rVV10 without spin, then relaxed each glass's atoms and volume at 0 K. The melts were cooled under a load, which was chosen to bring six trial glasses near their measured densities. So fast a quench leaves more disorder than a real glass has, and the composition may really crystallise or unmix.", "cell": "Number 4 of 6. One cell's values scatter about the glass's.", "atoms_in_the_cell": {"Ge": 31, "Sb": 8, "Se": 63}, "structure": {"method": "A learned potential's quench, last relaxed in r²SCAN+rVV10 by our DFT code.", "cubic_cell_side_angstrom": 14.582, "positions_angstrom": {"Ge": [[7.21, 3.4, 3.89], [1.19, 0.14, 12.1], [9.91, 12.41, 6.51], [12.99, 5.23, 8.33], [4.24, 13.13, 7.06], [12.53, 1.21, 3.03], [11.4, 11.4, 9.34], [8.55, 9.44, 8.6], [6.22, 6.72, 12.53], [2.31, 8.03, 12.81], [2.05, 14.47, 3.59], [11.19, 11.03, 0.88], [0.22, 1.71, 0.47], [5.25, 5.11, 6.24], [6.55, 5.76, 0.84], [1.45, 11.12, 6.21], [11.91, 2.2, 6.37], [10.07, 0.81, 8.87], [11.17, 6.37, 10.96], [11.84, 4.39, 0.34], [10.58, 3.26, 11.47], [6.16, 7.56, 8.86], [3.37, 10.77, 4.58], [14.33, 9.37, 14.5], [14.55, 7.98, 5.49], [5.88, 14.09, 13.31], [2.92, 1.8, 12.77], [5.22, 1.51, 6.83], [2.22, 8.39, 2.31], [9.7, 1.33, 5.55], [8.5, 12.53, 0.84]], "Sb": [[13.37, 10.83, 7.24], [5.26, 10.36, 13.19], [1.85, 5.32, 6.87], [9.65, 7.42, 0.4], [13.67, 7.22, 1.5], [0.27, 11.3, 10.83], [5.23, 13.29, 2.31], [2.65, 2.02, 9.27]], "Se": [[4.56, 6.45, 14.23], [4.71, 7.26, 7.02], [9.75, 1.01, 11.17], [10.43, 5.43, 1.94], [3.05, 0.54, 6.39], [12.54, 12.36, 11.25], [5.95, 1.51, 4.56], [7.43, 5.22, 5.34], [4.21, 8.76, 3.5], [9.9, 9.92, 10.48], [8.65, 13.8, 5.09], [0.85, 0.14, 9.79], [2.85, 12.15, 2.63], [7.69, 0.11, 0.22], [5.32, 3.55, 8.08], [6.75, 11.22, 1.79], [5.18, 6.13, 10.49], [5.24, 1.54, 12.23], [9.57, 11.26, 13.72], [3.56, 9.6, 11.38], [12.34, 1.04, 8.4], [11.74, 7.27, 8.78], [1.53, 12.48, 12.76], [7.6, 7.53, 2.01], [6.03, 14.26, 8.15], [8.57, 2.09, 7.56], [2.83, 11.64, 8.19], [1.44, 8.5, 7.17], [14.4, 8.93, 12.11], [7.83, 5.18, 13.47], [12.16, 12.72, 5.9], [14.47, 5.65, 5.16], [8.43, 7.09, 8.35], [2.32, 3.59, 11.37], [11.06, 8.98, 2.05], [13.03, 6.05, 13.77], [10.62, 2.74, 13.85], [7.3, 8.8, 12.57], [10.39, 12.76, 2.29], [9.13, 4.81, 10.55], [0.74, 13.32, 5.28], [0.38, 9.37, 3.46], [13.43, 11.52, 0.33], [4.04, 13.4, 14.56], [13.81, 1.18, 13.0], [9.41, 13.03, 8.81], [6.48, 12.3, 11.87], [6.26, 9.92, 9.09], [2.14, 9.75, 0.24], [0.88, 3.01, 7.69], [9.19, 10.16, 6.4], [3.43, 4.62, 4.85], [5.82, 3.83, 2.0], [12.66, 4.1, 10.77], [2.46, 2.48, 0.43], [5.37, 11.87, 5.34], [13.53, 3.33, 1.76], [9.4, 2.56, 3.52], [13.79, 1.9, 4.99], [1.61, 6.28, 1.54], [12.41, 8.96, 5.76], [11.23, 4.4, 6.82], [14.49, 14.48, 1.99]]}}, "density": {"method": "The volume that VASP's r²SCAN+rVV10 gave after the learned potential's quench.", "known_error": "It was about 4% under the measured density in 32 chalcogenide glasses and films.", "g_per_cm3": 4.39}, "thermal_conductivity": {"method": "Calculated by the harmonic theory of Allen and Feldman, in r²SCAN+rVV10 without spin, by our plane-wave PAW DFT code. That relaxed the cell's atoms again at its volume, to 0.003 eV/Å, and found its force constants by perturbation theory, at 300 eV and Γ. They were interpolated to 4×4×4 wavevectors, with the long-ranged forces of the Born charges. A mode's diffusivity sums its couplings to the others by the heat flux, and we gave that sum's delta function a Gaussian's standard deviation of 0.39 meV, which is four spacings of the lower half of the modes. The modes have Bose–Einstein statistics, and the structure is frozen at every temperature. Anharmonicity, the long free paths of sound waves, any electrons' heat and a film's interfaces are left out.", "known_error": "It usually reads low, and it failed its check on changes. For about 35 chalcogenide glasses and films at room temperature, it gave a median of about 0.75 of the measured value, and 0.6 to 1.15 for eight in ten. Most bulk selenides read about 0.7, as did Ge₂Sb₂Te₅, the best-measured film, while one laboratory's films and two Te-rich glasses mostly read high. It followed the changes among bulk Ge–Ga–Se glasses, but among like tellurides it did worse than assuming none. Other temperatures are unchecked, and many such glasses soften or crystallise below 600 K.", "at_300_k_w_per_m_k": 0.153, "along_x_y_and_z_at_300_k_w_per_m_k": [0.156, 0.153, 0.15], "by_temperature_w_per_m_k": {"100 K": 0.136, "150 K": 0.146, "200 K": 0.15, "250 K": 0.152, "300 K": 0.153, "400 K": 0.154, "500 K": 0.155, "600 K": 0.155}}, "dielectric_response": {"method": "Perturbation theory in r²SCAN+rVV10 by our DFT code, on one shifted k-point, with the ions' part from the harmonic modes at Γ. One soft mode can dominate that part in a cell.", "known_error": "These weren't checked against measurements, and defect levels in a quenched cell's gap can inflate them. In 99 chalcogenide cells the electronic constant was a median 6% above that of a method in VASP, and the static one 9%.", "electronic_dielectric_constant": 7.63, "static_dielectric_constant": 12.4, "mean_born_charges_e": {"Ge": 2.26, "Sb": 2.85, "Se": -1.47}}, "run_times": ["r²SCAN+rVV10 relaxation, perturbation theory with a field and Allen–Feldman sums in our DFT code (102 atoms): 1,176 s on 16 vCPUs (AMD EPYC)."]}